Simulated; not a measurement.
{"material": "YGa on InAs(110)", "family": "metallic compounds on III–V and II–VI semiconductors", "design": {"semiconductor": "InAs", "face": "(110)", "contact": "YGa"}, "name": "YGa on InAs(110)", "semiconductor": "InAs", "semiconductor_face": "(110)", "contact": "YGa", "contact_structure": "relaxed from COD 2310244", "contact_space_group": "Cmcm", "spin": "none, so any magnetic order is left out", "terminating_element": null, "segregated_element": null, "method": "Periodic cells of alternating semiconductor and contact, each with two interfaces and its own orientation of the contact, which takes the strain. The learned potential PET-MAD chose each cell's endings and arrangement. Our DFT code then relaxed all but the semiconductor's middle in r²SCAN (PAW, 480 eV). A barrier joins r²SCAN's Fermi level to the bulk's HSE06 band edges through the electrostatic potential in that middle, with spin–orbit coupling in the valence edge. It and the interface energy are means of the cell's two interfaces. The interface energy is against the bulk semiconductor and the strained contact, whose strain energy is the learned potential's, at the chemical potentials given, which are in the middle of any range that is left free, and against the pure element for any added atoms. That with no reservoir has each cell at the potentials that favour it least, of those that the two crystals allow. A relaxation has settled once its forces are under 0.12 eV/Å and the next step promises under 0.03 eV, or once they are under 0.35 eV/Å and two steps have gained under 0.03 eV.", "check_against_measurements": {"summary": "This method failed its comparison with measurements on such contacts. Against 47 published barriers of cleanly laid contacts on III–V crystals, nearly all pure metals and two on an antimony-covered face, it was 0.30 eV off (root mean square), and 0.19 eV too low on average. The difference between two contacts on one crystal was 0.22 eV off, which is worse than the 0.17 eV of predicting none, though the difference between two semiconductors under one metal did beat that. These compounds, the ordered alloys and interface energies are unchecked. So these values are this method's, and aren't known to be a real contact's.", "properties": {}}, "notes": ["arsenic's chemical potential is against its layers as r²SCAN relaxed them, which lie much further apart than in grey arsenic", "every interface is clean and at 0 K; the search lets the outer 3 to 4 Å of each crystal mix, which for a reactive metal can take up most or all of the contact, as that may be only 11 Å thick", "the search is short and can miss the lowest arrangement, and the barriers have no image lowering or band bending", "the k-mesh is shifted to leave out the zone's centre, so states at a band's very edge aren't sampled; a negative barrier means that the Fermi level lies in the band, and its size is rough", "VASP supplied the band edges' small steps from the k-mesh to the true extrema, and the spin–orbit shift"], "caution": "Some of these results are doubtful; see the notes after them.", "electron_barrier_eV": -0.54, "hole_barrier_eV": 0.79, "hse06_band_gap_eV": 0.25, "interface_energy_J_per_m2": -0.72, "interface_energy_with_no_reservoir_J_per_m2": -0.03, "values_are": "means over the cells", "cells_without_a_result": 0, "barrier_standard_error_eV": 0.11, "barrier_standard_error_is": "from the difference between a cell's two interfaces", "chemical_potentials_against_the_elements_eV": {"In": -0.39, "As": -0.39, "Y": -0.78, "Ga": -0.78}, "cells": [{"contact_face": "(010)", "contact_strains_percent": [4.3, -4.5], "area_angstrom2": 105.5, "formula": "As54Ga29In48Y38", "electron_barrier_eV": -0.51, "hole_barrier_eV": 0.76, "interface_energy_J_per_m2": -0.77, "rough_electron_barriers_at_the_semiconductors_upper_and_lower_faces_from_the_field_in_its_middle_eV": [-0.34, -0.69], "k_mesh": [4, 2, 1], "largest_force_eV_per_angstrom": 0.091, "relaxation_settled": true, "thickest_mixed_layer_angstrom": 4.7, "contact_atoms": 67, "contact_atoms_over_3.6_angstrom_from_the_semiconductors": 34, "structure_from_the_learned_potential": {"lattice_angstrom": [[0.0, 6.108, 0.0], [-17.276, 0.0, 0.0], [-7.187, 1.287, 42.247]], "species": ["Y", "Y", "Y", "Y", "Y", "Y", "Ga", "Ga", "As", "Ga", "Ga", "As", "As", "Ga", "Y", "Y", "Y", "Y", "As", "Y", "As", "Y", "Y", "As", "As", "In", "In", "As", "As", "In", "In", "In", "As", "As", "In", "As", "In", "As", "In", "In", "As", "In", "As", "In", "As", "In", "As", "In", "As", "In", "As", "In", "As", "In", "As", "In", "As", "In", "As", "In", "As", "In", "As", "In", "As", "In", "As", "In", "As", "In", "As", "In", "As", "In", "As", "In", "As", "In", "As", "In", "As", "In", "As", "In", "As", "In", "As", "As", "As", "In", "In", "In", "In", "As", "As", "In", "In", "In", "As", "As", "In", "As", "As", "In", "In", "As", "As", "In", "As", "Y", "Y", "In", "In", "As", "Y", "In", "In", "Y", "As", "Y", "As", "As", "As", "Y", "Y", "In", "As", "Y", "Y", "Y", "Y", "Y", "Y", "Ga", "Ga", "Ga", "Ga", "Ga", "Ga", "Ga", "Ga", "Ga", "Ga", "Ga", "Ga", "Y", "Y", "Y", "Y", "Y", "Y", "Y", "Y", "Y", "Y", "Y", "Y", "Ga", "Ga", "Ga", "Ga", "Ga", "Ga", "Ga", "Ga", "Ga", "Ga", "Ga", "Ga"], "cartesian_positions_angstrom": [[-6.806, 3.99, -15.875], [-3.974, 0.558, -15.604], [-1.056, 3.736, -15.52], [-12.676, 3.978, -15.642], [-15.466, 0.897, -15.375], [-9.745, 1.028, -15.115], [-6.786, 1.437, -14.281], [-2.454, 2.193, -13.403], [-15.354, 3.694, -14.07], [-12.738, 0.354, -13.877], [-4.551, 3.058, -14.178], [-10.249, 3.94, -13.994], [-5.404, 5.212, -13.443], [-0.911, 0.336, -14.139], [-7.827, 3.874, -12.411], [-2.56, 4.966, -12.134], [-12.934, 2.798, -12.487], [-17.156, 2.416, -12.178], [-8.224, 0.921, -12.35], [-14.964, 5.666, -11.898], [-2.44, 1.522, -11.066], [-5.259, 1.037, -11.441], [-10.83, 5.818, -11.667], [-17.19, 4.631, -10.127], [-13.01, 4.63, -10.052], [-10.832, 2.578, -10.048], [-14.948, 2.588, -9.955], [-4.38, 4.84, -9.705], [-8.926, 4.532, -9.794], [-6.554, 3.181, -9.677], [-2.18, 3.364, -9.217], [-17.149, 6.009, -7.654], [-6.548, 1.55, -7.586], [-15.049, 1.494, -7.577], [-12.918, 6.003, -7.616], [-10.845, 1.524, -7.604], [-4.336, 0.115, -7.462], [-2.051, 1.472, -7.442], [-8.715, 6.077, -7.572], [-10.797, 3.054, -5.399], [-12.957, 4.581, -5.399], [-6.478, 3.054, -5.399], [-8.638, 4.581, -5.399], [-2.16, 3.054, -5.399], [-4.319, 4.581, -5.399], [-15.116, 3.054, -5.399], [0.0, 4.581, -5.399], [-8.638, 0.0, -3.239], [-10.797, 1.527, -3.239], [-4.319, 0.0, -3.239], [-6.478, 1.527, -3.239], [0.0, 0.0, -3.239], [-2.16, 1.527, -3.239], [-12.957, 0.0, -3.239], [-15.116, 1.527, -3.239], [-6.478, 3.054, -1.08], [-8.638, 4.581, -1.08], [-2.16, 3.054, -1.08], [-4.319, 4.581, -1.08], [-15.116, 3.054, -1.08], [0.0, 4.581, -1.08], [-10.797, 3.054, -1.08], [-12.957, 4.581, -1.08], [-4.319, 0.0, 1.08], [-6.478, 1.527, 1.08], [0.0, 0.0, 1.08], [-2.16, 1.527, 1.08], [-12.957, 0.0, 1.08], [-15.116, 1.527, 1.08], [-8.638, 0.0, 1.08], [-10.797, 1.527, 1.08], [-2.16, 3.054, 3.239], [-4.319, 4.581, 3.239], [-15.116, 3.054, 3.239], [0.0, 4.581, 3.239], [-10.797, 3.054, 3.239], [-12.957, 4.581, 3.239], [-6.478, 3.054, 3.239], [-8.638, 4.581, 3.239], [0.0, 0.0, 5.399], [-2.16, 1.527, 5.399], [-12.957, 0.0, 5.399], [-15.116, 1.527, 5.399], [-8.638, 0.0, 5.399], [-10.797, 1.527, 5.399], [-4.319, 0.0, 5.399], [-6.478, 1.527, 5.399], [-17.27, 4.515, 7.498], [-12.963, 4.503, 7.508], [-10.752, 3.075, 7.519], [-6.508, 3.097, 7.537], [-2.17, 3.05, 7.559], [-15.122, 2.987, 7.562], [-4.324, 4.611, 7.623], [-8.637, 4.65, 7.62], [-13.082, 6.066, 9.567], [-4.324, 0.238, 9.636], [-0.018, 5.987, 9.65], [-10.879, 1.514, 9.648], [-15.188, 1.517, 9.749], [-8.619, 0.07, 9.799], [-6.523, 1.73, 9.804], [-2.06, 1.652, 9.849], [-10.884, 2.966, 11.878], [-16.908, 4.056, 11.95], [-13.156, 4.795, 12.015], [-8.818, 4.68, 12.088], [-6.306, 3.196, 12.161], [-4.61, 5.525, 12.2], [-14.187, 2.065, 12.346], [-1.924, 0.6, 12.462], [-10.977, 0.11, 12.868], [-2.79, 3.583, 12.899], [-16.423, 0.511, 13.093], [-5.275, 1.15, 14.488], [-5.304, 4.231, 14.967], [-0.087, 4.868, 14.9], [-14.136, 5.148, 14.928], [-8.339, 1.792, 15.021], [-8.494, 4.996, 15.054], [-2.402, 1.669, 15.087], [-13.964, 2.132, 15.198], [-11.287, 5.067, 15.345], [-16.852, 1.936, 15.478], [-11.108, 2.065, 15.477], [-2.705, 5.258, 16.118], [-5.381, 2.302, 17.01], [-8.134, 2.033, 17.898], [-2.643, 2.147, 17.937], [-5.41, 5.186, 18.045], [-16.975, 5.136, 18.029], [-14.046, 2.066, 18.017], [-11.165, 5.104, 18.106], [-16.972, 2.09, 18.676], [-11.114, 2.055, 18.662], [-8.255, 5.073, 18.722], [-14.083, 5.129, 18.697], [-2.566, 5.192, 18.93], [-5.384, 2.089, 19.358], [-15.528, 3.638, 20.314], [-12.621, 0.545, 20.316], [-3.957, 3.703, 20.538], [-1.092, 0.636, 20.361], [-9.712, 3.551, 20.325], [-6.884, 0.477, 20.453], [-15.503, 0.593, 21.075], [-12.628, 3.572, 21.024], [-3.911, 0.534, 21.254], [-1.072, 3.652, 21.135], [-9.746, 0.512, 21.072], [-6.914, 3.674, 21.231], [-15.544, 3.684, 23.48], [-12.592, 0.558, 23.446], [-3.945, 3.598, 23.572], [-1.109, 0.682, 23.526], [-9.721, 3.483, 23.477], [-6.823, 0.554, 23.488], [-15.53, 0.656, 24.181], [-12.629, 3.605, 24.077], [-3.948, 0.637, 24.306], [-1.092, 3.676, 24.348], [-9.687, 0.451, 24.187], [-6.822, 3.575, 24.278], [-14.064, 2.154, 25.573], [-11.148, 4.986, 25.61], [-2.521, 2.174, 25.907], [-16.955, 5.289, 25.715], [-8.26, 2.008, 25.663], [-5.432, 5.205, 25.65]]}, "structure_relaxed_in_r2scan": {"lattice_angstrom": [[0.0, 6.108, 0.0], [-17.276, 0.0, 0.0], [-7.205, 1.29, 42.249]], "species": ["Y", "Y", "Y", "Y", "Y", "Y", "Ga", "Ga", "As", "Ga", "Ga", "As", "As", "Ga", "Y", "Y", "Y", "Y", "As", "Y", "As", "Y", "Y", "As", "As", "In", "In", "As", "As", "In", "In", "In", "As", "As", "In", "As", "In", "As", "In", "In", "As", "In", "As", "In", "As", "In", "As", "In", "As", "In", "As", "In", "As", "In", "As", "In", "As", "In", "As", "In", "As", "In", "As", "In", "As", "In", "As", "In", "As", "In", "As", "In", "As", "In", "As", "In", "As", "In", "As", "In", "As", "In", "As", "In", "As", "In", "As", "As", "As", "In", "In", "In", "In", "As", "As", "In", "In", "In", "As", "As", "In", "As", "As", "In", "In", "As", "As", "In", "As", "Y", "Y", "In", "In", "As", "Y", "In", "In", "Y", "As", "Y", "As", "As", "As", "Y", "Y", "In", "As", "Y", "Y", "Y", "Y", "Y", "Y", "Ga", "Ga", "Ga", "Ga", "Ga", "Ga", "Ga", "Ga", "Ga", "Ga", "Ga", "Ga", "Y", "Y", "Y", "Y", "Y", "Y", "Y", "Y", "Y", "Y", "Y", "Y", "Ga", "Ga", "Ga", "Ga", "Ga", "Ga", "Ga", "Ga", "Ga", "Ga", "Ga", "Ga"], "cartesian_positions_angstrom": [[-6.823, 3.998, -15.864], [-3.959, 0.561, -15.639], [-1.047, 3.719, -15.54], [-12.663, 3.971, -15.61], [-15.456, 0.888, -15.46], [-9.72, 1.027, -15.19], [-6.765, 1.411, -14.286], [-2.435, 2.165, -13.404], [-15.349, 3.627, -14.068], [-12.774, 0.393, -13.911], [-4.54, 3.04, -14.185], [-10.208, 3.931, -14.023], [-5.364, 5.185, -13.428], [-0.89, 0.312, -14.15], [-7.828, 3.921, -12.427], [-2.534, 4.966, -12.171], [-12.929, 2.786, -12.413], [-17.16, 2.441, -12.182], [-8.216, 0.886, -12.38], [-14.992, 5.663, -12.045], [-2.434, 1.488, -11.059], [-5.256, 1.022, -11.453], [-10.835, 5.852, -11.764], [-17.198, 4.622, -10.107], [-13.017, 4.674, -10.081], [-10.826, 2.596, -9.994], [-14.989, 2.635, -9.93], [-4.421, 4.862, -9.7], [-8.945, 4.542, -9.797], [-6.57, 3.161, -9.689], [-2.236, 3.35, -9.249], [-17.166, 6.009, -7.684], [-6.565, 1.556, -7.562], [-15.058, 1.492, -7.564], [-12.929, 5.993, -7.647], [-10.85, 1.508, -7.561], [-4.344, 0.127, -7.479], [-2.065, 1.491, -7.437], [-8.717, 6.063, -7.598], [-10.797, 3.054, -5.399], [-12.957, 4.581, -5.399], [-6.478, 3.054, -5.399], [-8.638, 4.581, -5.399], [-2.16, 3.054, -5.399], [-4.319, 4.581, -5.399], [-15.116, 3.054, -5.399], [0.0, 4.581, -5.399], [-8.638, 0.0, -3.239], [-10.797, 1.527, -3.239], [-4.319, 0.0, -3.239], [-6.478, 1.527, -3.239], [0.0, 0.0, -3.239], [-2.16, 1.527, -3.239], [-12.957, 0.0, -3.239], [-15.116, 1.527, -3.239], [-6.478, 3.054, -1.08], [-8.638, 4.581, -1.08], [-2.16, 3.054, -1.08], [-4.319, 4.581, -1.08], [-15.116, 3.054, -1.08], [0.0, 4.581, -1.08], [-10.797, 3.054, -1.08], [-12.957, 4.581, -1.08], [-4.319, 0.0, 1.08], [-6.478, 1.527, 1.08], [0.0, 0.0, 1.08], [-2.16, 1.527, 1.08], [-12.957, 0.0, 1.08], [-15.116, 1.527, 1.08], [-8.638, 0.0, 1.08], [-10.797, 1.527, 1.08], [-2.16, 3.054, 3.239], [-4.319, 4.581, 3.239], [-15.116, 3.054, 3.239], [0.0, 4.581, 3.239], [-10.797, 3.054, 3.239], [-12.957, 4.581, 3.239], [-6.478, 3.054, 3.239], [-8.638, 4.581, 3.239], [0.0, 0.0, 5.399], [-2.16, 1.527, 5.399], [-12.957, 0.0, 5.399], [-15.116, 1.527, 5.399], [-8.638, 0.0, 5.399], [-10.797, 1.527, 5.399], [-4.319, 0.0, 5.399], [-6.478, 1.527, 5.399], [-17.252, 4.538, 7.495], [-12.966, 4.518, 7.512], [-10.76, 3.067, 7.555], [-6.502, 3.085, 7.559], [-2.142, 3.062, 7.559], [-15.127, 2.99, 7.582], [-4.317, 4.6, 7.595], [-8.639, 4.643, 7.601], [-13.081, 6.092, 9.592], [-4.292, 0.246, 9.602], [0.004, 5.889, 9.754], [-10.869, 1.53, 9.702], [-15.226, 1.541, 9.763], [-8.604, 0.068, 9.798], [-6.497, 1.714, 9.793], [-2.02, 1.612, 9.765], [-10.847, 3.037, 11.962], [-16.686, 4.032, 12.049], [-13.122, 4.856, 12.024], [-8.726, 4.685, 12.077], [-6.261, 3.235, 12.16], [-4.572, 5.561, 12.148], [-14.06, 2.031, 12.318], [-1.97, 0.701, 12.412], [-10.892, 0.156, 12.858], [-2.812, 3.618, 13.027], [-16.443, 0.658, 13.004], [-5.277, 1.094, 14.445], [-5.3, 4.174, 14.996], [-0.159, 5.131, 14.844], [-14.174, 5.186, 14.892], [-8.35, 1.772, 14.987], [-8.488, 4.977, 15.076], [-2.324, 1.399, 15.198], [-13.965, 2.135, 15.179], [-11.293, 5.044, 15.326], [-16.864, 2.184, 15.405], [-11.111, 2.048, 15.457], [-2.718, 4.969, 16.176], [-5.379, 2.234, 16.98], [-8.146, 2.037, 17.902], [-2.654, 2.064, 17.974], [-5.43, 5.163, 18.085], [-16.984, 5.157, 18.004], [-14.067, 2.084, 18.005], [-11.192, 5.106, 18.09], [-16.97, 2.113, 18.655], [-11.13, 2.066, 18.666], [-8.277, 5.068, 18.717], [-14.098, 5.135, 18.704], [-2.57, 5.154, 18.974], [-5.406, 2.09, 19.351], [-15.528, 3.641, 20.3], [-12.637, 0.541, 20.332], [-3.968, 3.689, 20.546], [-1.084, 0.611, 20.346], [-9.734, 3.541, 20.31], [-6.904, 0.475, 20.454], [-15.524, 0.614, 21.078], [-12.636, 3.569, 21.014], [-3.933, 0.518, 21.264], [-1.079, 3.623, 21.168], [-9.759, 0.472, 21.071], [-6.931, 3.674, 21.239], [-15.518, 3.738, 23.449], [-12.594, 0.547, 23.464], [-3.947, 3.613, 23.575], [-1.124, 0.682, 23.491], [-9.717, 3.452, 23.472], [-6.837, 0.529, 23.465], [-15.554, 0.684, 24.167], [-12.623, 3.586, 24.071], [-3.966, 0.619, 24.286], [-1.092, 3.684, 24.299], [-9.686, 0.409, 24.201], [-6.82, 3.525, 24.271], [-14.096, 2.16, 25.556], [-11.178, 4.973, 25.604], [-2.494, 2.147, 25.85], [-16.948, 5.259, 25.672], [-8.275, 1.993, 25.668], [-5.449, 5.194, 25.642]]}}, {"contact_face": "(110)", "contact_strains_percent": [6.2, 4.6], "area_angstrom2": 52.8, "formula": "As26Ga12In23Y17", "electron_barrier_eV": -0.56, "hole_barrier_eV": 0.81, "interface_energy_J_per_m2": -0.78, "rough_electron_barriers_at_the_semiconductors_upper_and_lower_faces_from_the_field_in_its_middle_eV": [-0.63, -0.5], "k_mesh": [4, 4, 1], "largest_force_eV_per_angstrom": 0.073, "relaxation_settled": true, "thickest_mixed_layer_angstrom": 2.1, "contact_atoms": 29, "contact_atoms_over_3.6_angstrom_from_the_semiconductors": 20, "structure_from_the_learned_potential": {"lattice_angstrom": [[4.319, 6.108, 0.0], [-4.319, 6.108, 0.0], [2.152, 1.904, 39.93]], "species": ["Ga", "Ga", "Ga", "Ga", "Y", "Y", "Y", "Y", "As", "As", "As", "In", "As", "Y", "In", "In", "As", "As", "In", "In", "As", "In", "In", "As", "In", "As", "In", "As", "In", "As", "In", "As", "In", "As", "In", "As", "In", "As", "In", "As", "In", "As", "In", "As", "In", "As", "In", "As", "As", "As", "In", "In", "In", "In", "As", "As", "As", "As", "Y", "Y", "Y", "Y", "Ga", "Ga", "Ga", "Ga", "Y", "Y", "Y", "Y", "Ga", "Ga", "Ga", "Ga", "Y", "Y", "Y", "Y"], "cartesian_positions_angstrom": [[-0.016, 9.505, -17.774], [0.008, 3.395, -17.774], [-2.164, 7.965, -17.146], [2.154, 8.031, -17.042], [-2.16, 4.979, -16.168], [2.153, 4.822, -16.099], [-0.15, 2.046, -14.744], [0.142, 8.156, -14.74], [0.006, 11.341, -14.321], [-0.018, 5.235, -14.314], [-2.166, 8.611, -13.254], [-2.176, 4.982, -12.604], [2.154, 8.141, -12.354], [2.161, 5.151, -12.296], [-0.544, 7.351, -11.258], [0.519, 1.284, -11.25], [0.198, 4.691, -9.931], [-0.179, 10.814, -9.933], [-2.158, 3.29, -9.806], [-2.139, 9.051, -9.327], [2.163, 7.748, -7.674], [0.116, 6.056, -7.602], [4.214, 6.061, -7.6], [-2.151, 7.409, -7.349], [-2.16, 9.162, -5.399], [0.0, 10.689, -5.399], [-2.16, 3.054, -5.399], [0.0, 4.581, -5.399], [-4.319, 6.108, -3.239], [-2.16, 7.635, -3.239], [0.0, 6.108, -3.239], [2.16, 7.635, -3.239], [2.16, 3.054, -1.08], [0.0, 10.689, -1.08], [-2.16, 3.054, -1.08], [0.0, 4.581, -1.08], [-4.319, 6.108, 1.08], [-2.16, 7.635, 1.08], [0.0, 6.108, 1.08], [2.16, 7.635, 1.08], [-2.16, 9.162, 3.239], [0.0, 10.689, 3.239], [-2.16, 3.054, 3.239], [0.0, 4.581, 3.239], [-4.319, 6.108, 5.399], [-2.16, 7.635, 5.399], [0.0, 6.108, 5.399], [2.16, 7.635, 5.399], [-0.005, 4.486, 7.481], [-0.005, 10.594, 7.48], [2.153, 9.068, 7.637], [-2.166, 9.068, 7.636], [-0.006, 6.033, 9.535], [-0.006, 12.14, 9.535], [2.155, 7.706, 9.929], [-2.165, 7.706, 9.929], [-0.012, 10.965, 11.876], [-0.012, 4.862, 11.877], [-0.014, 1.992, 12.112], [-0.013, 8.096, 12.114], [2.15, 5.171, 13.58], [-2.171, 5.171, 13.58], [2.148, 8.187, 14.423], [-2.172, 8.187, 14.423], [-0.014, 0.63, 15.221], [-0.014, 6.741, 15.223], [-0.01, 3.581, 16.186], [-0.01, 9.694, 16.189], [2.146, 6.796, 17.308], [-2.171, 6.796, 17.308], [2.15, 3.727, 18.347], [-2.172, 3.727, 18.347], [-0.012, 8.283, 18.979], [-0.012, 2.189, 18.972], [-0.01, 5.222, 20.032], [-0.011, 11.343, 20.0], [2.168, 8.426, 21.148], [-2.194, 8.425, 21.149]]}, "structure_relaxed_in_r2scan": {"lattice_angstrom": [[4.319, 6.108, 0.0], [-4.319, 6.108, 0.0], [2.148, 1.956, 40.0]], "species": ["Ga", "Ga", "Ga", "Ga", "Y", "Y", "Y", "Y", "As", "As", "As", "In", "As", "Y", "In", "In", "As", "As", "In", "In", "As", "In", "In", "As", "In", "As", "In", "As", "In", "As", "In", "As", "In", "As", "In", "As", "In", "As", "In", "As", "In", "As", "In", "As", "In", "As", "In", "As", "As", "As", "In", "In", "In", "In", "As", "As", "As", "As", "Y", "Y", "Y", "Y", "Ga", "Ga", "Ga", "Ga", "Y", "Y", "Y", "Y", "Ga", "Ga", "Ga", "Ga", "Y", "Y", "Y", "Y"], "cartesian_positions_angstrom": [[-0.028, 9.526, -17.74], [0.024, 3.418, -17.74], [-2.161, 8.038, -17.13], [2.157, 8.116, -17.005], [-2.161, 5.043, -16.141], [2.157, 4.865, -16.07], [-0.172, 2.175, -14.675], [0.167, 8.282, -14.676], [0.008, 11.494, -14.329], [-0.012, 5.385, -14.328], [-2.161, 8.797, -13.279], [-2.163, 5.015, -12.631], [2.156, 8.27, -12.398], [2.159, 5.298, -12.266], [-0.57, 7.273, -11.322], [0.564, 1.173, -11.321], [0.167, 4.639, -9.883], [-0.165, 10.749, -9.883], [-2.159, 3.23, -9.806], [-2.156, 8.995, -9.421], [2.16, 7.713, -7.649], [0.084, 6.041, -7.617], [4.237, 6.042, -7.616], [-2.159, 7.441, -7.364], [-2.16, 9.162, -5.399], [0.0, 10.689, -5.399], [-2.16, 3.054, -5.399], [0.0, 4.581, -5.399], [-4.319, 6.108, -3.239], [-2.16, 7.635, -3.239], [0.0, 6.108, -3.239], [2.16, 7.635, -3.239], [2.16, 3.054, -1.08], [0.0, 10.689, -1.08], [-2.16, 3.054, -1.08], [0.0, 4.581, -1.08], [-4.319, 6.108, 1.08], [-2.16, 7.635, 1.08], [0.0, 6.108, 1.08], [2.16, 7.635, 1.08], [-2.16, 9.162, 3.239], [0.0, 10.689, 3.239], [-2.16, 3.054, 3.239], [0.0, 4.581, 3.239], [-4.319, 6.108, 5.399], [-2.16, 7.635, 5.399], [0.0, 6.108, 5.399], [2.16, 7.635, 5.399], [-0.004, 4.477, 7.452], [-0.005, 10.584, 7.453], [2.155, 9.06, 7.652], [-2.165, 9.058, 7.652], [-0.008, 6.013, 9.52], [-0.008, 12.117, 9.522], [2.153, 7.68, 9.909], [-2.17, 7.68, 9.91], [-0.012, 10.967, 11.867], [-0.012, 4.865, 11.866], [-0.012, 1.968, 12.105], [-0.011, 8.069, 12.108], [2.148, 5.165, 13.598], [-2.172, 5.165, 13.597], [2.153, 8.151, 14.38], [-2.177, 8.151, 14.38], [-0.013, 0.638, 15.26], [-0.013, 6.766, 15.247], [-0.013, 3.541, 16.227], [-0.013, 9.649, 16.237], [2.126, 6.859, 17.338], [-2.152, 6.859, 17.338], [2.138, 3.761, 18.363], [-2.164, 3.761, 18.362], [-0.013, 8.339, 19.102], [-0.013, 2.255, 19.081], [-0.013, 5.269, 20.124], [-0.013, 11.389, 20.061], [2.176, 8.542, 21.222], [-2.202, 8.542, 21.222]]}}, {"contact_face": "(010)", "contact_strains_percent": [6.2, -6.2], "area_angstrom2": 105.5, "formula": "As49Ga30In43Y37", "electron_barrier_eV": -0.62, "hole_barrier_eV": 0.87, "interface_energy_J_per_m2": -0.65, "rough_electron_barriers_at_the_semiconductors_upper_and_lower_faces_from_the_field_in_its_middle_eV": [-0.7, -0.54], "depth_of_the_deepest_atom_whose_bonding_differs_from_the_bulks_angstrom": 4.5, "k_mesh": [4, 2, 1], "largest_force_eV_per_angstrom": 0.066, "relaxation_settled": true, "thickest_mixed_layer_angstrom": 3.6, "contact_atoms": 67, "contact_atoms_over_3.6_angstrom_from_the_semiconductors": 37, "structure_from_the_learned_potential": {"lattice_angstrom": [[8.638, 0.0, 0.0], [0.0, 12.216, 0.0], [4.167, -5.025, 39.861]], "species": ["Ga", "Ga", "Ga", "Ga", "Ga", "Ga", "Y", "Y", "Y", "Y", "Y", "Y", "As", "Y", "Y", "Y", "Y", "Y", "As", "Y", "As", "As", "In", "As", "As", "As", "In", "In", "As", "In", "In", "As", "In", "In", "As", "As", "As", "As", "In", "In", "In", "As", "In", "As", "In", "As", "In", "As", "In", "As", "In", "As", "In", "As", "In", "As", "In", "As", "In", "As", "In", "As", "In", "As", "In", "As", "In", "As", "In", "As", "In", "As", "In", "As", "In", "As", "In", "As", "In", "As", "In", "As", "In", "As", "In", "As", "In", "As", "In", "As", "In", "As", "In", "In", "As", "As", "In", "As", "As", "In", "In", "In", "As", "As", "Y", "As", "Y", "Y", "Y", "Y", "Y", "Y", "In", "In", "As", "As", "As", "Ga", "Ga", "Ga", "Ga", "Ga", "Ga", "Y", "Y", "Y", "Y", "Y", "Y", "Ga", "Ga", "Ga", "Ga", "Ga", "Ga", "Ga", "Ga", "Ga", "Ga", "Ga", "Ga", "Y", "Y", "Y", "Y", "Y", "Y", "Y", "Y", "Y", "Y", "Y", "Y", "Ga", "Ga", "Ga", "Ga", "Ga", "Ga"], "cartesian_positions_angstrom": [[0.029, 2.416, -15.772], [4.361, 2.394, -15.767], [0.027, 10.531, -15.741], [4.384, 6.486, -15.721], [8.643, 6.475, -15.715], [4.367, 10.551, -15.703], [2.205, 4.438, -15.314], [2.192, 0.381, -15.161], [2.199, 8.507, -15.082], [6.504, 4.395, -15.063], [6.531, 0.403, -15.028], [6.51, 8.508, -15.009], [2.212, 4.623, -12.641], [0.148, 10.475, -12.51], [4.201, 10.594, -12.469], [0.298, 2.619, -12.45], [0.124, 6.476, -12.418], [4.277, 6.459, -12.385], [2.001, 0.379, -12.414], [4.022, 2.459, -12.354], [2.205, 8.431, -12.183], [6.486, 8.384, -12.177], [6.737, 0.586, -11.874], [4.546, 0.448, -10.438], [4.524, 4.612, -10.054], [8.614, 4.744, -10.016], [6.635, 2.938, -9.888], [2.197, 3.161, -9.795], [8.427, 10.912, -9.72], [6.518, 9.125, -9.583], [1.86, 9.254, -9.567], [4.219, 10.516, -9.402], [4.336, 5.943, -7.677], [8.62, 5.983, -7.623], [2.156, 7.531, -7.601], [2.136, 1.619, -7.595], [6.517, 1.622, -7.571], [6.464, 7.526, -7.543], [8.636, 0.086, -7.463], [4.324, 0.183, -7.394], [2.16, 3.054, -5.399], [0.0, 10.689, -5.399], [2.16, 9.162, -5.399], [0.0, 4.581, -5.399], [6.478, 3.054, -5.399], [4.319, 10.689, -5.399], [6.478, 9.162, -5.399], [4.319, 4.581, -5.399], [4.319, 6.108, -3.239], [2.16, 1.527, -3.239], [4.319, 12.216, -3.239], [2.16, 7.635, -3.239], [0.0, 6.108, -3.239], [6.478, 1.527, -3.239], [0.0, 12.216, -3.239], [6.478, 7.635, -3.239], [6.478, 9.162, -1.08], [4.319, 4.581, -1.08], [6.478, 3.054, -1.08], [4.319, 10.689, -1.08], [2.16, 9.162, -1.08], [0.0, 4.581, -1.08], [2.16, 3.054, -1.08], [0.0, 10.689, -1.08], [0.0, 0.0, 1.08], [6.478, 7.635, 1.08], [0.0, 6.108, 1.08], [6.478, 1.527, 1.08], [4.319, 0.0, 1.08], [2.16, 7.635, 1.08], [4.319, 6.108, 1.08], [2.16, 1.527, 1.08], [2.16, 3.054, 3.239], [0.0, 10.689, 3.239], [2.16, 9.162, 3.239], [0.0, 4.581, 3.239], [6.478, 3.054, 3.239], [4.319, 10.689, 3.239], [6.478, 9.162, 3.239], [4.319, 4.581, 3.239], [4.319, 6.108, 5.399], [2.16, 1.527, 5.399], [4.319, 0.0, 5.399], [2.16, 7.635, 5.399], [0.0, 6.108, 5.399], [6.478, 1.527, 5.399], [0.0, 0.0, 5.399], [6.478, 7.635, 5.399], [6.535, 3.168, 7.432], [8.625, 10.568, 7.46], [2.082, 3.105, 7.478], [4.319, 10.652, 7.558], [6.425, 9.078, 7.615], [2.192, 9.09, 7.619], [0.004, 4.721, 7.657], [4.29, 4.71, 7.664], [0.017, 12.223, 9.436], [6.481, 1.583, 9.596], [2.282, 1.432, 9.61], [4.255, 6.392, 9.972], [8.588, 6.084, 9.998], [4.507, 11.695, 10.005], [6.483, 7.865, 10.058], [2.043, 7.889, 10.069], [4.315, 3.225, 10.068], [8.567, 11.381, 11.881], [2.106, 5.769, 12.403], [6.303, 9.655, 12.403], [6.378, 5.791, 12.405], [6.451, 1.139, 12.434], [2.1, 9.612, 12.472], [2.011, 1.17, 12.455], [8.54, 3.461, 13.035], [4.237, 3.417, 13.183], [4.235, 7.646, 13.431], [8.55, 7.691, 13.477], [4.154, 11.58, 13.762], [2.024, 3.519, 14.664], [6.427, 3.523, 14.667], [6.369, 7.654, 14.793], [2.07, 7.608, 14.804], [6.578, 11.554, 14.777], [1.791, 11.578, 14.813], [8.537, 5.539, 15.859], [4.222, 5.51, 15.876], [4.208, 1.43, 15.974], [4.195, 9.623, 16.051], [8.528, 1.477, 16.017], [8.534, 9.57, 16.063], [2.058, 3.508, 17.12], [2.07, 11.646, 17.224], [2.059, 7.537, 17.214], [6.373, 3.507, 17.122], [6.343, 11.646, 17.197], [6.366, 7.534, 17.206], [4.212, 3.496, 18.553], [4.21, 11.647, 18.658], [4.211, 7.546, 18.604], [8.534, 3.505, 18.553], [8.528, 11.64, 18.622], [8.531, 7.538, 18.601], [2.038, 1.486, 19.367], [2.043, 9.596, 19.386], [2.054, 5.5, 19.376], [6.384, 1.48, 19.359], [6.376, 9.6, 19.372], [6.37, 5.502, 19.373], [4.185, 3.487, 21.715], [4.171, 11.656, 21.719], [4.181, 7.54, 21.721], [8.542, 3.504, 21.729], [8.556, 11.648, 21.726], [8.544, 7.534, 21.715], [2.043, 1.465, 22.491], [2.043, 9.588, 22.47], [2.044, 5.519, 22.502], [6.366, 1.51, 22.418], [6.36, 9.562, 22.377], [6.36, 5.493, 22.448]]}, "structure_relaxed_in_r2scan": {"lattice_angstrom": [[8.638, 0.0, 0.0], [0.0, 12.216, 0.0], [4.186, -5.031, 39.89]], "species": ["Ga", "Ga", "Ga", "Ga", "Ga", "Ga", "Y", "Y", "Y", "Y", "Y", "Y", "As", "Y", "Y", "Y", "Y", "Y", "As", "Y", "As", "As", "In", "As", "As", "As", "In", "In", "As", "In", "In", "As", "In", "In", "As", "As", "As", "As", "In", "In", "In", "As", "In", "As", "In", "As", "In", "As", "In", "As", "In", "As", "In", "As", "In", "As", "In", "As", "In", "As", "In", "As", "In", "As", "In", "As", "In", "As", "In", "As", "In", "As", "In", "As", "In", "As", "In", "As", "In", "As", "In", "As", "In", "As", "In", "As", "In", "As", "In", "As", "In", "As", "In", "In", "As", "As", "In", "As", "As", "In", "In", "In", "As", "As", "Y", "As", "Y", "Y", "Y", "Y", "Y", "Y", "In", "In", "As", "As", "As", "Ga", "Ga", "Ga", "Ga", "Ga", "Ga", "Y", "Y", "Y", "Y", "Y", "Y", "Ga", "Ga", "Ga", "Ga", "Ga", "Ga", "Ga", "Ga", "Ga", "Ga", "Ga", "Ga", "Y", "Y", "Y", "Y", "Y", "Y", "Y", "Y", "Y", "Y", "Y", "Y", "Ga", "Ga", "Ga", "Ga", "Ga", "Ga"], "cartesian_positions_angstrom": [[0.025, 2.407, -15.815], [4.34, 2.393, -15.8], [0.009, 10.534, -15.731], [4.392, 6.49, -15.755], [8.627, 6.488, -15.773], [4.373, 10.557, -15.708], [2.187, 4.458, -15.337], [2.194, 0.374, -15.185], [2.202, 8.502, -15.077], [6.51, 4.402, -15.089], [6.521, 0.421, -15.036], [6.499, 8.5, -14.999], [2.215, 4.643, -12.664], [0.124, 10.494, -12.524], [4.205, 10.615, -12.425], [0.304, 2.59, -12.49], [0.108, 6.466, -12.429], [4.296, 6.457, -12.384], [2.01, 0.35, -12.455], [3.989, 2.45, -12.393], [2.189, 8.439, -12.18], [6.485, 8.431, -12.164], [6.741, 0.61, -11.847], [4.583, 0.458, -10.421], [4.519, 4.656, -10.039], [8.613, 4.796, -10.012], [6.628, 2.979, -9.913], [2.187, 3.174, -9.869], [8.464, 10.906, -9.707], [6.522, 9.168, -9.569], [1.866, 9.24, -9.585], [4.214, 10.524, -9.361], [4.329, 5.949, -7.693], [8.615, 5.998, -7.636], [2.157, 7.538, -7.579], [2.138, 1.647, -7.606], [6.517, 1.631, -7.566], [6.455, 7.536, -7.525], [8.646, 0.096, -7.478], [4.319, 0.196, -7.399], [2.16, 3.054, -5.399], [0.0, 10.689, -5.399], [2.16, 9.162, -5.399], [0.0, 4.581, -5.399], [6.478, 3.054, -5.399], [4.319, 10.689, -5.399], [6.478, 9.162, -5.399], [4.319, 4.581, -5.399], [4.319, 6.108, -3.239], [2.16, 1.527, -3.239], [4.319, 12.216, -3.239], [2.16, 7.635, -3.239], [0.0, 6.108, -3.239], [6.478, 1.527, -3.239], [0.0, 12.216, -3.239], [6.478, 7.635, -3.239], [6.478, 9.162, -1.08], [4.319, 4.581, -1.08], [6.478, 3.054, -1.08], [4.319, 10.689, -1.08], [2.16, 9.162, -1.08], [0.0, 4.581, -1.08], [2.16, 3.054, -1.08], [0.0, 10.689, -1.08], [0.0, 0.0, 1.08], [6.478, 7.635, 1.08], [0.0, 6.108, 1.08], [6.478, 1.527, 1.08], [4.319, 0.0, 1.08], [2.16, 7.635, 1.08], [4.319, 6.108, 1.08], [2.16, 1.527, 1.08], [2.16, 3.054, 3.239], [0.0, 10.689, 3.239], [2.16, 9.162, 3.239], [0.0, 4.581, 3.239], [6.478, 3.054, 3.239], [4.319, 10.689, 3.239], [6.478, 9.162, 3.239], [4.319, 4.581, 3.239], [4.319, 6.108, 5.399], [2.16, 1.527, 5.399], [4.319, 0.0, 5.399], [2.16, 7.635, 5.399], [0.0, 6.108, 5.399], [6.478, 1.527, 5.399], [0.0, 0.0, 5.399], [6.478, 7.635, 5.399], [6.525, 3.168, 7.451], [8.624, 10.592, 7.464], [2.089, 3.109, 7.492], [4.313, 10.666, 7.54], [6.422, 9.094, 7.628], [2.188, 9.102, 7.637], [0.002, 4.722, 7.646], [4.292, 4.712, 7.645], [0.001, 12.232, 9.491], [6.436, 1.574, 9.59], [2.29, 1.44, 9.605], [4.264, 6.412, 10.007], [8.586, 6.095, 10.019], [4.469, 11.737, 9.993], [6.479, 7.905, 10.027], [2.057, 7.914, 10.038], [4.308, 3.267, 10.076], [8.565, 11.413, 11.937], [2.069, 5.78, 12.427], [6.322, 9.63, 12.443], [6.422, 5.796, 12.427], [6.468, 1.148, 12.471], [2.082, 9.587, 12.505], [2.007, 1.171, 12.483], [8.549, 3.452, 13.078], [4.238, 3.422, 13.173], [4.23, 7.622, 13.492], [8.548, 7.699, 13.491], [4.173, 11.586, 13.714], [2.051, 3.463, 14.666], [6.409, 3.468, 14.669], [6.373, 7.626, 14.775], [2.07, 7.581, 14.788], [6.529, 11.518, 14.815], [1.857, 11.528, 14.84], [8.532, 5.547, 15.837], [4.228, 5.542, 15.866], [4.206, 1.425, 15.977], [4.2, 9.587, 15.995], [8.53, 1.443, 16.035], [8.536, 9.557, 16.031], [2.069, 3.515, 17.114], [2.065, 11.654, 17.245], [2.067, 7.52, 17.199], [6.362, 3.509, 17.119], [6.346, 11.653, 17.224], [6.362, 7.518, 17.19], [4.21, 3.502, 18.556], [4.202, 11.64, 18.669], [4.213, 7.543, 18.593], [8.534, 3.516, 18.544], [8.534, 11.64, 18.636], [8.532, 7.528, 18.582], [2.044, 1.51, 19.358], [2.039, 9.571, 19.392], [2.056, 5.495, 19.39], [6.379, 1.492, 19.344], [6.376, 9.588, 19.368], [6.368, 5.498, 19.375], [4.184, 3.511, 21.707], [4.179, 11.653, 21.714], [4.194, 7.52, 21.721], [8.56, 3.509, 21.72], [8.556, 11.663, 21.726], [8.55, 7.516, 21.717], [2.054, 1.479, 22.481], [2.046, 9.588, 22.458], [2.052, 5.519, 22.52], [6.362, 1.532, 22.38], [6.371, 9.562, 22.343], [6.375, 5.484, 22.466]]}}, {"contact_face": "(110)", "contact_strains_percent": [6.2, 4.6], "area_angstrom2": 79.1, "formula": "As40Ga18In36Y25", "electron_barrier_eV": -0.47, "hole_barrier_eV": 0.71, "interface_energy_J_per_m2": -0.69, "rough_electron_barriers_at_the_semiconductors_upper_and_lower_faces_from_the_field_in_its_middle_eV": [-0.07, -0.86], "depth_of_the_deepest_atom_whose_bonding_differs_from_the_bulks_angstrom": 4.3, "k_mesh": [4, 4, 1], "largest_force_eV_per_angstrom": 0.059, "relaxation_settled": true, "thickest_mixed_layer_angstrom": 4.2, "contact_atoms": 43, "contact_atoms_over_3.6_angstrom_from_the_semiconductors": 17, "structure_from_the_learned_potential": {"lattice_angstrom": [[4.319, 6.108, 0.0], [-8.638, 6.108, 0.0], [4.965, -3.317, 40.139]], "species": ["Ga", "Ga", "Ga", "Ga", "Ga", "Ga", "Y", "Y", "Y", "As", "Y", "Y", "As", "In", "As", "As", "Y", "In", "Y", "As", "As", "In", "In", "As", "In", "As", "As", "In", "In", "In", "As", "In", "As", "In", "As", "In", "As", "In", "As", "In", "As", "In", "As", "In", "As", "In", "As", "In", "As", "In", "As", "In", "As", "In", "As", "In", "As", "In", "As", "In", "As", "In", "As", "In", "As", "As", "In", "As", "In", "As", "In", "In", "As", "In", "As", "In", "As", "In", "As", "In", "In", "In", "Y", "As", "As", "As", "Y", "As", "Y", "Y", "As", "Y", "Y", "As", "In", "Ga", "Ga", "Ga", "Ga", "Ga", "Ga", "Y", "Y", "Y", "Y", "Y", "Y", "Ga", "Ga", "Ga", "Ga", "Ga", "Ga", "Y", "Y", "Y", "Y", "Y", "Y"], "cartesian_positions_angstrom": [[0.134, 8.367, -15.699], [-5.918, 6.121, -15.257], [1.584, 4.103, -15.307], [-2.249, 9.615, -15.005], [-0.32, 5.804, -15.179], [-8.009, 7.81, -14.682], [2.045, 7.075, -13.847], [-4.544, 8.119, -13.552], [-4.12, 4.368, -13.324], [-1.94, 6.077, -13.471], [-0.328, 3.855, -12.436], [-7.388, 6.003, -12.302], [-2.282, 9.438, -12.394], [-5.917, 10.641, -12.605], [-2.842, 2.522, -11.602], [-4.71, 6.473, -11.205], [-1.924, 7.18, -10.75], [-6.036, 8.773, -10.213], [2.125, 6.405, -10.103], [-4.208, 10.913, -9.802], [-0.247, 4.946, -9.808], [-2.692, 3.816, -9.195], [-1.475, 10.356, -9.71], [-2.22, 7.798, -7.78], [-4.211, 6.049, -7.562], [-2.149, 1.577, -7.58], [-6.362, 7.703, -7.7], [-0.138, 6.238, -7.408], [-8.487, 6.143, -7.5], [-2.16, 9.162, -5.399], [-4.319, 4.581, -5.399], [-6.478, 9.162, -5.399], [-4.319, 10.689, -5.399], [-2.16, 3.054, -5.399], [0.0, 4.581, -5.399], [-4.319, 6.108, -3.239], [-2.16, 7.635, -3.239], [-8.638, 6.108, -3.239], [-6.478, 7.635, -3.239], [0.0, 6.108, -3.239], [-2.16, 1.527, -3.239], [-2.16, 9.162, -1.08], [-4.319, 4.581, -1.08], [-6.478, 9.162, -1.08], [-4.319, 10.689, -1.08], [-2.16, 3.054, -1.08], [0.0, 4.581, -1.08], [-4.319, 6.108, 1.08], [-2.16, 7.635, 1.08], [-8.638, 6.108, 1.08], [-6.478, 7.635, 1.08], [0.0, 6.108, 1.08], [-2.16, 1.527, 1.08], [-2.16, 9.162, 3.239], [-4.319, 4.581, 3.239], [-6.478, 9.162, 3.239], [-4.319, 10.689, 3.239], [-2.16, 3.054, 3.239], [0.0, 4.581, 3.239], [-4.319, 6.108, 5.399], [-2.16, 7.635, 5.399], [-8.638, 6.108, 5.399], [-6.478, 7.635, 5.399], [0.0, 6.108, 5.399], [-2.16, 1.527, 5.399], [-0.073, 4.532, 7.539], [2.152, 3.155, 7.457], [-4.28, 4.576, 7.528], [-2.116, 9.185, 7.553], [-4.286, 10.695, 7.549], [-2.189, 2.926, 7.672], [-0.066, 5.995, 9.72], [-6.454, 7.694, 9.56], [-4.257, 6.19, 9.623], [-2.096, 7.707, 9.752], [-8.613, 6.094, 9.696], [2.101, 7.52, 9.946], [1.521, 2.979, 11.651], [-0.677, 4.491, 11.865], [-3.646, 4.462, 11.727], [-3.237, 11.23, 12.218], [-2.019, 8.443, 12.358], [-1.97, 1.93, 12.803], [2.99, 4.582, 13.253], [-3.9, 6.635, 13.4], [0.651, 1.422, 13.74], [0.495, 4.685, 14.502], [0.09, 7.447, 14.519], [-4.893, 4.131, 14.736], [-5.583, 8.153, 14.992], [-2.126, 4.016, 15.232], [-4.436, 11.744, 15.677], [-2.292, 6.758, 15.842], [-3.111, 9.39, 15.996], [-0.766, 2.629, 17.017], [0.587, 7.728, 17.067], [1.939, 3.98, 17.242], [-5.193, 5.968, 17.2], [-7.201, 7.392, 17.872], [-1.498, 9.54, 17.872], [-0.193, 5.332, 17.976], [-3.047, 4.316, 18.608], [-4.423, 8.581, 18.659], [2.705, 6.402, 18.904], [0.649, 3.354, 19.988], [-0.801, 7.443, 19.854], [-6.538, 5.458, 20.004], [-2.302, 2.383, 20.948], [-3.62, 6.409, 20.892], [-5.105, 10.517, 20.981], [1.294, 5.894, 21.62], [-4.388, 3.881, 21.542], [-5.797, 7.981, 21.501], [-1.543, 4.843, 22.662], [-2.889, 8.938, 22.446], [-0.191, 0.948, 22.571], [2.175, 3.742, 23.754], [0.607, 7.996, 23.798], [-5.009, 6.008, 23.674]]}, "structure_relaxed_in_r2scan": {"lattice_angstrom": [[4.319, 6.108, 0.0], [-8.638, 6.108, 0.0], [5.028, -3.31, 40.173]], "species": ["Ga", "Ga", "Ga", "Ga", "Ga", "Ga", "Y", "Y", "Y", "As", "Y", "Y", "As", "In", "As", "As", "Y", "In", "Y", "As", "As", "In", "In", "As", "In", "As", "As", "In", "In", "In", "As", "In", "As", "In", "As", "In", "As", "In", "As", "In", "As", "In", "As", "In", "As", "In", "As", "In", "As", "In", "As", "In", "As", "In", "As", "In", "As", "In", "As", "In", "As", "In", "As", "In", "As", "As", "In", "As", "In", "As", "In", "In", "As", "In", "As", "In", "As", "In", "As", "In", "In", "In", "Y", "As", "As", "As", "Y", "As", "Y", "Y", "As", "Y", "Y", "As", "In", "Ga", "Ga", "Ga", "Ga", "Ga", "Ga", "Y", "Y", "Y", "Y", "Y", "Y", "Ga", "Ga", "Ga", "Ga", "Ga", "Ga", "Y", "Y", "Y", "Y", "Y", "Y"], "cartesian_positions_angstrom": [[0.147, 8.402, -15.736], [-5.962, 6.127, -15.271], [1.566, 4.092, -15.257], [-2.262, 9.626, -15.004], [-0.314, 5.83, -15.201], [-8.02, 7.806, -14.666], [2.076, 7.101, -13.838], [-4.592, 8.121, -13.547], [-4.161, 4.4, -13.261], [-1.96, 6.071, -13.501], [-0.331, 3.914, -12.46], [-7.405, 5.948, -12.281], [-2.279, 9.382, -12.467], [-5.933, 10.659, -12.632], [-2.823, 2.551, -11.566], [-4.727, 6.487, -11.166], [-1.944, 7.181, -10.744], [-6.028, 8.833, -10.22], [2.126, 6.38, -10.108], [-4.206, 10.917, -9.735], [-0.219, 4.938, -9.797], [-2.683, 3.86, -9.145], [-1.48, 10.242, -9.687], [-2.209, 7.801, -7.736], [-4.184, 6.045, -7.593], [-2.138, 1.584, -7.583], [-6.342, 7.712, -7.689], [-0.121, 6.246, -7.425], [-8.479, 6.17, -7.486], [-2.16, 9.162, -5.399], [-4.319, 4.581, -5.399], [-6.478, 9.162, -5.399], [-4.319, 10.689, -5.399], [-2.16, 3.054, -5.399], [0.0, 4.581, -5.399], [-4.319, 6.108, -3.239], [-2.16, 7.635, -3.239], [-8.638, 6.108, -3.239], [-6.478, 7.635, -3.239], [0.0, 6.108, -3.239], [-2.16, 1.527, -3.239], [-2.16, 9.162, -1.08], [-4.319, 4.581, -1.08], [-6.478, 9.162, -1.08], [-4.319, 10.689, -1.08], [-2.16, 3.054, -1.08], [0.0, 4.581, -1.08], [-4.319, 6.108, 1.08], [-2.16, 7.635, 1.08], [-8.638, 6.108, 1.08], [-6.478, 7.635, 1.08], [0.0, 6.108, 1.08], [-2.16, 1.527, 1.08], [-2.16, 9.162, 3.239], [-4.319, 4.581, 3.239], [-6.478, 9.162, 3.239], [-4.319, 10.689, 3.239], [-2.16, 3.054, 3.239], [0.0, 4.581, 3.239], [-4.319, 6.108, 5.399], [-2.16, 7.635, 5.399], [-8.638, 6.108, 5.399], [-6.478, 7.635, 5.399], [0.0, 6.108, 5.399], [-2.16, 1.527, 5.399], [-0.064, 4.535, 7.529], [2.166, 3.152, 7.482], [-4.27, 4.594, 7.515], [-2.102, 9.196, 7.567], [-4.276, 10.701, 7.523], [-2.188, 2.93, 7.695], [-0.059, 6.011, 9.722], [-6.428, 7.701, 9.57], [-4.257, 6.129, 9.687], [-2.105, 7.698, 9.741], [-8.588, 6.101, 9.687], [2.11, 7.537, 9.957], [1.497, 2.993, 11.652], [-0.692, 4.501, 11.846], [-3.695, 4.385, 11.756], [-3.298, 11.162, 12.145], [-2.084, 8.442, 12.352], [-1.965, 1.955, 12.838], [2.963, 4.554, 13.313], [-3.912, 6.636, 13.424], [0.708, 1.292, 13.626], [0.464, 4.69, 14.504], [0.105, 7.444, 14.59], [-4.89, 4.12, 14.736], [-5.603, 8.176, 14.979], [-2.132, 4.03, 15.199], [-4.448, 11.763, 15.665], [-2.316, 6.767, 15.848], [-3.128, 9.398, 16.019], [-0.811, 2.599, 16.999], [0.529, 7.731, 17.108], [1.926, 3.936, 17.267], [-5.2, 5.973, 17.21], [-7.205, 7.412, 17.854], [-1.487, 9.529, 17.858], [-0.209, 5.312, 17.996], [-3.057, 4.32, 18.578], [-4.427, 8.561, 18.654], [2.669, 6.39, 18.882], [0.637, 3.36, 19.996], [-0.81, 7.431, 19.872], [-6.554, 5.462, 20.0], [-2.291, 2.396, 20.964], [-3.631, 6.396, 20.916], [-5.108, 10.516, 20.951], [1.32, 5.9, 21.643], [-4.361, 3.894, 21.532], [-5.784, 7.995, 21.495], [-1.526, 4.868, 22.691], [-2.866, 8.932, 22.445], [-0.189, 0.946, 22.591], [2.23, 3.758, 23.76], [0.646, 7.987, 23.788], [-4.984, 6.073, 23.71]]}}], "notes_on_the_results": {"notes": ["in cells 1, 2, 3 and 4 the two interfaces together are rich in the semiconductor's anions, as the search could choose among a face's endings and add atoms; a real contact with fewer to draw on could have another barrier", "at electron barriers under 0.11 eV the Fermi level is inside r²SCAN's own conduction band, whose electrons may hold the barrier up", "in all of its cells the two crystals have mixed, so the interface isn't abrupt: the barrier there is that of the mixed layer found, and not of the contact's own crystal and face, and the interface energy includes the heat of that reaction, as far as this thin cell and short search let it go", "the search could add or remove atoms at the chemical potentials given, as if from a reservoir, and the interface energy includes what that gained; had the two crystals been their only source, with pure elements left over, the same cells would give −0.03 J/m², or less if those elements reacted in turn"]}, "run_times": ["structure search with the learned potential PET-MAD, 6 runs (78 to 179 atoms): 468 to 1,155 s each on 16 vCPUs (AMD EPYC).", "r²SCAN relaxation in our DFT code, 2 runs (159 to 169 atoms): 128 to 270 s each on 60 vCPUs (Intel Xeon).", "r²SCAN single point in our DFT code (169 atoms): 510 s on 60 vCPUs (Intel Xeon).", "r²SCAN relaxation in our DFT code, 2 runs (78 to 119 atoms): 88 to 305 s each on 16 vCPUs (AMD EPYC, Intel Xeon).", "r²SCAN single point in our DFT code (78 atoms): 102 s on 16 vCPUs (Intel Xeon).", "r²SCAN single point in our DFT code, 2 runs (119 to 159 atoms): 163 to 185 s each on 60 vCPUs (Intel Xeon)."]}